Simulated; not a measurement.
{"formula": "Rb2Pu2O7", "space_group": "Imma", "property": "relaxed structure and formation energy", "method": {"name": "r²SCAN+U (U = 1 eV on Pu)", "program": "dft", "known_error": "On 18 oxides and halides of Np and Pu in our tests, each left out of the fit of its elements' energies, it missed measured formation enthalpies by 0.04 eV per atom on average, but, partly against estimated enthalpies, it put some halides 0.05 to 0.27 too low."}, "notes": ["A learned potential took the relaxation's first steps, and DFT finished it. No distortion of lower symmetry was looked for, except any that an order of spins or orbitals brings, so the crystal may be unstable against one.", "The values with spin–orbit coupling rest on a further run, with no atom moved and the spins started along c. All the others leave it out.", "The hull is built from a list of measured and predicted phases of these elements, in the same method. Most of those were relaxed by a learned potential and then loosely by DFT, which in a few left the potential's cell as it was.", "The energies of the metals with a U, and of O₂, F₂ and Cl₂, each have a shift that is fitted to measured formation enthalpies.", "The density takes Pu's mass number as 244.", "A label such as Rb1 counts that element's sites, in the structure's order.", "The formation energy is relative to bcc Rb, Pu's fitted energy and O₂'s fitted energy.", "The moments on plutonium are the spins alone, without the orbital moment, which opposes the spin and is usually as large or larger. The real moments on plutonium, and their order, may be quite different, or they may vanish.", "Plutonium has no stable isotope, so this crystal is radioactive.", "The formation energy isn't corrected for spin–orbit coupling.", "In our tests on NpO₂ and PuO₂, the gap in r²SCAN+U was 0.9 to 1.4 eV too narrow (against the measured gaps in McCleskey et al., J. Appl. Phys. 113, 013515, 2013).", "With spin–orbit coupling a gap in r²SCAN+U is usually too narrow, so it needn't be nearer the real one than the gap without.", "r²SCAN+U can choose the wrong magnetic order, or give one to a crystal that really has none."], "caution": "Some of these results are doubtful; see the notes after them.", "values": {"formation_energy_eV_per_atom": -2.532, "energy_above_hull_meV_per_atom": 40, "band_gap_eV": 0.6, "gap_is_direct": true, "least_direct_gap_eV": 0.6, "density_g_per_cm3": 6.76, "volume_Å3_per_atom": 17.21, "magnetic_order": "ferromagnetic", "kind_of_order_is_decided_in_this_method": false, "net_moment_μB_per_formula_unit": 4.0, "band_gap_with_spin_orbit_eV": 0.41, "dimensions_of_bonding": 3, "is_polar": false, "nearest_neighbours_Å": {"Pu–O": 1.8, "Rb–O": 2.75}, "neighbours": {"Rb1": "8 O (2 at 2.75, 4 at 2.90 and 2 at 3.12 Å) [RbO₈ hexagonal bipyramid]", "Rb2": "8 O (4 at 2.83 and 4 at 3.13 Å)", "Pu1": "6 O (2 at 1.80 and 4 at 2.23 Å, the nearest two 180° apart) [PuO₆ octahedron, uneven bonds, angles 87 to 93°]", "Pu2": "6 O (4 at 2.04 and 2 at 2.15 Å) [PuO₆ octahedron]", "O1 and O3": "2 Pu at 2.04 to 2.23 Å (142 to 143° apart) and 2 Rb at 2.90 to 3.13 Å", "O2": "1 Pu at 1.80 Å and 3 Rb (1 at 2.75 and 2 at 2.83 Å)"}, "lowest_mixture_of_other_formulas": [{"formula": "RbPuO4", "space_group": "P2_1/c", "share_of_atoms": 0.545, "formation_energy_eV_per_atom": -2.346, "structure_is_by_analogy": true}, {"formula": "Rb2PuO4", "space_group": "I4/mmm", "share_of_atoms": 0.318, "formation_energy_eV_per_atom": -2.441, "structure_is_from": "the Materials Project"}, {"formula": "PuO2", "space_group": "Fm-3m", "share_of_atoms": 0.136, "formation_energy_eV_per_atom": -3.613, "structure_is_from": "the Materials Project"}], "energy_above_that_mixture_meV_per_atom": 16}, "structure": {"cell": {"a": 8.163, "b": 11.156, "c": 8.316}, "sites": [["Rb", "4a", 0, 0, 0], ["Rb", "4c", 0.25, 0.25, 0.25], ["Pu", "4b", 0, 0, 0.5], ["Pu", "4d", 0.25, 0.25, 0.75], ["O", "4e", 0, 0.25, 0.8311], ["O", "8h", 0, 0.081, 0.3122], ["O", "16j", 0.1986, 0.1232, 0.5813]], "relaxed_in": "r²SCAN+U (U = 1 eV on Pu)", "before_relaxation": {"source": "a calculated one from the Alexandria database", "space_group": "Imma", "cell": {"a": 8.163, "b": 11.239, "c": 8.472}, "sites": [["Rb", "4a", 0, 0, 0], ["Rb", "4c", 0.25, 0.25, 0.25], ["Pu", "4b", 0, 0, 0.5], ["Pu", "4d", 0.25, 0.25, 0.75], ["O", "4e", 0, 0.25, 0.8305], ["O", "8h", 0, 0.0813, 0.3099], ["O", "16j", 0.1963, 0.1224, 0.5859]]}}, "notes_on_the_results": {"notes": ["Through its 6 O, Pu1 shares corners with 4 Pu (Pu–O–Pu 142°). Through its 6 O, Pu2 shares corners with 6 Pu (Pu–O–Pu 142 to 143°). That count leaves out Rb.", "The crystal lies 40 meV per atom above another structure of this formula, one built by analogy with a form of Rb₂U₂O₇, in space group P-1. That structure has a formation energy of −2.572 eV per atom and 17.5 Å³ per atom, and is listed with 22 atoms in its primitive cell. On its own mesh of k-points, that structure's gap is 1.2 eV in r²SCAN+U (a full calculation may find another magnetic order, and a gap that differs by about 1 eV).", "The magnetic order is undecided, since the lowest states are too close to rank with confidence.", "The gap depends on the order: in r²SCAN+U and on the same k-points, another state, with a net moment of 2.0 μB per formula unit, has a gap that is 0.42 eV wider.", "Occupations of the f shells' natural orbitals, out of 1 for each spin, with U = 1 eV on Pu: Pu1, majority 0.98 × 2, 0.64, 0.31 × 2, 0.23, 0.13 and minority 0.53, 0.23 × 2, 0.13 × 2, 0.06, 0.00; Pu2, majority 0.99, 0.97, 0.50, 0.45, 0.30, 0.24, 0.21 and minority 0.28, 0.27, 0.22, 0.14 × 2, 0.09, 0.00. These 5f orbitals are found without spin–orbit coupling, which would mix them, so the real states are combinations of them.", "The electrons with a U may settle in several states, and this is the lowest that a search found in this cell.", "The band gap is direct, at Γ. Both edges of the gap belong to the majority spin.", "Spin–orbit coupling changes the gap by at most a third, and on average narrows the direct gaps by under a third of the least one, so the bands are taken not to be inverted by it."]}, "run_times": {"relaxation_and_ground_state": ["The learned potential PET-OMat, first guess at the structure, which DFT may not use (22 atoms): 9 s on 4 vCPUs (AMD EPYC).", "r²SCAN+U single point, 9 runs (22 atoms): from 43 s (16 k-points, spin-polarised, light settings) to 1.9 min (3×3×3 k-mesh, spin-polarised) on 4 vCPUs (Intel Xeon), summing to 11 min.", "r²SCAN+U single point, 18 runs (spin-polarised): from 14 s (22 atoms, 4×4×4 k-mesh, light settings) to 5.5 min (22 atoms, 5×5×5 k-mesh) on 16 vCPUs, summing to 22 min.", "r²SCAN+U search for the lowest filling of the orbitals, 2 runs (22 atoms, 2×2×2 k-mesh, spin-polarised, light settings): 39 s to 3.4 min each on 4 vCPUs (Intel Xeon).", "r²SCAN+U relaxation (22 atoms, 4×4×4 k-mesh, spin-polarised, 7 steps): 2.5 min on 16 vCPUs (AMD EPYC).", "r²SCAN+U single point with band energies, 3 runs (22 atoms, spin-polarised): from 21 s (3×3×3 k-mesh, bands at 14 k-points) to 81 s (5×5×5 k-mesh, bands at 76 k-points) on 16 vCPUs, summing to 2.9 min.", "r²SCAN+U+SOC single point with band energies, 2 runs (22 atoms, 3×3×3 k-mesh): 8.3 min (bands at 14 k-points) and 10 min (with a search for the band edges over many further k-points) on 16 vCPUs.", "Together these used 13 vCPU-hours."]}}